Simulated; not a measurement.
{"material": "amorphous Hf₅₄Nb₂₄Zr₂₂ oxide", "nominal_atomic_percent": {"Hf": 17.31, "Nb": 7.69, "O": 67.95, "Zr": 7.05}, "how_its_cells_were_made": "The learned potential PET-MAD-S 1.6 cooled 6 melts of about 102 atoms (starting temperature 3900 to 4400 K) at 85 to 270 K/ps, with its pressure corrected to DFT's, to 45% of their starting temperature, and then to 300 K in a few ps. VASP, in r²SCAN+rVV10 without spin, then relaxed each glass's atoms and volume at 0 K. Springs kept the hot anions from pairing. So fast a quench leaves more disorder than a real glass has, and the composition may really crystallise or unmix.", "cell": "Number 5 of 6. One cell's values scatter about the glass's.", "atoms_in_the_cell": {"Hf": 18, "Nb": 8, "O": 70, "Zr": 7}, "structure": {"method": "A learned potential's quench, last relaxed in r²SCAN+rVV10 by our DFT code.", "cubic_cell_side_angstrom": 10.731, "positions_angstrom": {"Hf": [[5.57, 1.65, 10.34], [0.46, 3.87, 1.97], [1.47, 2.1, 9.81], [1.82, 5.86, 3.91], [8.93, 1.91, 10.13], [3.24, 10.25, 8.23], [8.55, 6.19, 0.35], [6.83, 5.29, 5.54], [7.06, 10.44, 7.68], [5.05, 6.56, 1.85], [1.4, 7.66, 7.28], [4.03, 3.39, 4.14], [3.64, 3.72, 1.09], [9.68, 5.22, 8.24], [1.59, 6.21, 10.68], [4.15, 7.61, 5.41], [8.78, 8.06, 6.74], [9.43, 6.05, 3.38]], "Nb": [[7.22, 2.76, 7.51], [8.04, 9.15, 1.1], [5.02, 9.22, 10.67], [4.61, 4.43, 7.72], [1.28, 3.62, 6.73], [5.99, 6.92, 8.77], [4.43, 0.5, 3.43], [10.14, 9.11, 4.05]], "O": [[10.41, 0.94, 8.99], [3.45, 2.16, 10.43], [5.0, 6.46, 7.0], [4.01, 2.12, 2.45], [8.67, 7.81, 4.57], [7.77, 5.06, 3.8], [0.06, 4.68, 3.87], [0.45, 3.52, 8.55], [5.02, 4.65, 2.73], [4.87, 5.42, 9.27], [3.16, 9.85, 10.16], [6.85, 5.57, 1.31], [3.12, 8.88, 6.75], [6.39, 8.53, 2.09], [1.09, 0.31, 0.28], [4.67, 8.31, 8.93], [10.2, 7.29, 7.96], [0.92, 6.0, 1.9], [0.2, 5.14, 6.61], [2.89, 3.82, 7.84], [0.56, 2.05, 6.12], [6.68, 4.62, 7.53], [7.85, 6.14, 9.18], [4.84, 9.34, 4.66], [8.43, 6.07, 6.53], [6.95, 8.31, 7.67], [7.44, 2.09, 0.71], [10.01, 0.28, 4.57], [9.07, 9.74, 8.1], [3.56, 5.79, 0.72], [5.39, 2.81, 8.45], [7.82, 3.34, 5.77], [2.28, 6.76, 5.71], [8.68, 2.16, 3.07], [2.98, 10.2, 2.96], [5.16, 0.03, 8.77], [10.38, 2.49, 0.6], [8.83, 7.41, 1.96], [6.92, 9.81, 10.43], [8.56, 9.81, 2.91], [0.34, 7.39, 3.97], [0.4, 9.71, 2.54], [6.37, 0.24, 3.62], [5.01, 0.19, 0.95], [7.32, 1.26, 9.0], [2.21, 1.19, 8.15], [1.12, 9.52, 8.25], [1.02, 8.23, 0.15], [6.31, 1.27, 6.52], [3.64, 6.81, 3.53], [3.91, 8.31, 1.23], [9.22, 4.72, 1.69], [6.08, 7.06, 4.69], [9.02, 8.23, 10.45], [7.69, 9.82, 5.76], [8.7, 1.26, 6.81], [2.41, 4.17, 5.23], [6.21, 2.74, 3.84], [4.98, 4.29, 5.73], [6.04, 7.4, 10.68], [10.34, 5.66, 10.12], [2.52, 4.19, 2.79], [1.71, 3.99, 0.23], [3.9, 1.47, 4.91], [5.53, 3.43, 0.55], [0.88, 2.1, 2.81], [10.61, 9.05, 6.01], [2.05, 6.61, 8.76], [9.23, 10.69, 0.53], [8.6, 3.46, 8.8]], "Zr": [[10.18, 0.94, 2.36], [10.47, 0.37, 6.89], [7.7, 1.47, 4.73], [10.48, 9.59, 9.78], [2.14, 9.58, 1.23], [6.78, 8.95, 4.1], [7.02, 3.66, 2.19]]}}, "density": {"method": "The volume that VASP's r²SCAN+rVV10 gave after the learned potential's quench.", "known_error": "It was 4% from the measured density (root mean square) in 45 oxide glasses and dense films.", "g_per_cm3": 7.68}, "thermal_conductivity": {"method": "Calculated by the harmonic theory of Allen and Feldman, in r²SCAN+rVV10 without spin, by our plane-wave PAW DFT code. That relaxed the cell's atoms again at its volume, to 0.003 eV/Å, and found its force constants by perturbation theory, at 500 eV and Γ. They were interpolated to 4×4×4 wavevectors, with the long-ranged forces of the Born charges. A mode's diffusivity sums its couplings to the others by the heat flux, and we gave that sum's delta function a Gaussian's standard deviation of 1.1 meV, which is four spacings of the lower half of the modes. The modes have Bose–Einstein statistics, and the structure is frozen at every temperature. Anharmonicity, the long free paths of sound waves, any electrons' heat and a film's interfaces are left out.", "known_error": "It usually reads low, and it failed its check on films. For about 55 bulk oxide glasses at room temperature, it gave a median 0.8 of the measured value, and 0.65 to 1.1 for eight in ten. About a quarter of those were measured as diffusivities, which we multiplied by our own heat capacities. For 19 oxide and nitride films the median was 0.8 too, but that range was 0.5 to 1.6, and it predicted the changes between one laboratory's films no better than assuming none. In–Zn and In–Ga–Zn oxides read 0.45 to 0.75, and no oxide of Hf or Zr could be checked. Other temperatures are nearly unchecked, and the cold values can be much lower still, as Si₃N₄'s was at 100 K.", "at_300_k_w_per_m_k": 0.891, "along_x_y_and_z_at_300_k_w_per_m_k": [0.91, 0.914, 0.849], "by_temperature_w_per_m_k": {"100 K": 0.418, "150 K": 0.59, "200 K": 0.723, "250 K": 0.821, "300 K": 0.891, "400 K": 0.98, "500 K": 1.03, "600 K": 1.06}}, "dielectric_response": {"method": "Perturbation theory in r²SCAN+rVV10 by our DFT code, on a shifted 2×2×2 mesh, with the ions' part from the harmonic modes at Γ. One soft mode can dominate that part in a cell.", "known_error": "These weren't themselves checked against measurements. In 356 oxide cells both constants were a median 2% above those of a method in VASP, whose static constant erred by about 25% against measured oxides. That one was 1.6 to 1.8 times too high for five of nine films with much La or Zr, and only 0.4 to 0.6 of the four highest measured constants, those of Nb₂O₅, SrTa₂O₆, LaLuO₃ and a bismuth borate.", "electronic_dielectric_constant": 4.82, "static_dielectric_constant": 23.2, "mean_born_charges_e": {"Hf": 5.16, "Nb": 5.89, "O": -2.52, "Zr": 5.21}}, "notes_on_the_results": {"remarks": ["1 of the 6 melts showed Bragg peaks at first, and ended amorphous only when cooled again, faster."]}, "run_times": ["r²SCAN+rVV10 relaxation, perturbation theory with a field and Allen–Feldman sums in our DFT code (103 atoms): 1,222 s on 16 vCPUs (AMD EPYC)."]}